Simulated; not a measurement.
{"fragment": "CNH2", "formula": "CH2N", "face": "hexagonal MoSi₂(10-11)", "about": "Part of a network of reactions for the thermal atomic layer deposition of MoSi2 on itself. The slab was cut from the crystal at rev-vdW-DF2's lattice (a = 4.612, c = 6.600 Å), and is 6.8 Å thick, with its lowest 45% of atoms held and Si outermost. In rev-vdW-DF2 it had the lowest surface energy, by only 0.7%, of 24 endings of 6 low-index faces that aren't polar, each in its smallest cell, at chemical potentials midway between those of the film's equilibria with its two neighbouring solids. In rev-vdW-DF2's tests of this slab with Cl, CO and an adatom, a finer k-mesh than the energies' moved an energy of adsorption by up to 0.02 eV (1.5%), a wider cell (where the site was the same) by 0.02 eV (1.3%), and more held layers by 0.03 eV (2.0%), where the percentages are of those energies' mean size. The solid MoSi2 of a cycle's reactions is the usual form, against which this one's static energy is +0.028 eV an atom in rev-vdW-DF2. The film is taken to be this form of the crystal, though it may grow in another, or be amorphous.", "method": "Plane-wave PAW DFT. rev-vdW-DF2 made the structures and vibrations, from starts that learned potentials proposed, and r²SCAN+rVV10, optB88-vdW and RPBE are single points on those structures. optB88-vdW is close kin to rev-vdW-DF2, so their agreement shows little, and RPBE has no dispersion, so it binds large fragments too weakly. A star marks what is adsorbed. Each fragment is alone in its cell on a clean face, where a film that grows is crowded and rough. Energies are electronic, with no zero-point energy unless they say so. The slab is Mo18Si42, with its lowest 27 atoms held, in a cell of 1.07 nm² by 22.5 Å, with a dipole correction. Its k-mesh is 2×2 shifted for structures and 3×3 for energies, which are extrapolated from a Gaussian smearing of 0.2 eV. Each energy had a search for lower electronic states. rev-vdW-DF2's also tested for a magnet, and the other methods have spin only where it found one. Free molecules and solids were relaxed in rev-vdW-DF2 too, in cells and meshes of their own, and each method has one cutoff for them and the slab. Atoms count as bonded within 1.22 times the sum of their covalent radii plus 0.1 Å, and hollows of different stacking aren't told apart. Wavenumbers are with the slab held still, so by the reduced mass the stretch of a bond to one of its atoms is too low, by up to about half where that atom is much the lighter.", "search": "The learned potential PET-MAD relaxed 40 starts, which were made by docking it at random sites. It then tried 16 changes to the lowest. Another learned potential relaxed 96 more starts. DFT relaxed 5 of the proposed structures.", "known_errors": ["Against 9 binding energies of H, O and small molecules on Ru, Rh and Ir, derived from measurements, the mean absolute error was 0.33 eV (29% of the mean size) in rev-vdW-DF2, 0.49 (43%) in r²SCAN+rVV10, 0.33 (29%) in optB88-vdW and 0.29 (25%) in RPBE. In rev-vdW-DF2, all of them were too strong. RPBE's error is mostly that of NH₃ and two alkanes, which it binds too weakly or not at all. In rev-vdW-DF2, 7 differences between them of over 0.2 eV (0.61 on average) were 25% off, and 100% had the right sign. So rev-vdW-DF2 missed our pass mark (0.2 eV and 25%, with differences under 50% off and 85% right in sign). Trends between faces are barely tested. No measured case had a halogen, a precursor or a large ligand, or was on Mo or a compound.", "A random 75 early fragments were searched again, about three times as hard and from another seed. In rev-vdW-DF2 that found a state over 0.1 eV lower (3% of a mean formation energy) in 6 of them, by at most 0.8 eV. The larger ones among them had had about 50 to 65 starts on PET-MAD, where later ones have 112."], "formation_energy_eV": {"reaction": "CH4(g) + NH3(g) → CNH2* + 2.5 H2(g)", "rev-vdW-DF2": 1.34, "r²SCAN+rVV10": 1.53, "optB88-vdW": 1.32, "RPBE": 2.01, "range": "0.69 eV, 45% of their mean size (0.21 eV without RPBE)", "signs": "agree"}, "in_rev-vdW-DF2": {"bonded": "C to 1 Mo and 1 Si", "bonds_to_the_slab_Å": {"C1–Si(s)": [1.9], "C1–Mo(s)": [2.1]}, "own_bonds_Å": {"C1–N2": 1.32, "N2–H3": 1.02, "N2–H4": 1.02}, "bader_charge_e": -0.7, "bader_charges_e": {"C1": -0.35, "N2": -1.14, "H3": 0.39, "H4": 0.39}, "work_function_eV": {"clean": 5.07, "with_it": 4.24}, "d_band_centre_of_the_bonded_atoms_when_clean_eV": -0.1, "largest_move_of_a_slab_atom_Å": 0.47, "wavenumbers_cm-1": "79 212 362 396 529 542 586 1140 1364 1593 3352 3455", "poses_and_their_eV_above_it_on_the_structures_mesh": [["C to 1 Mo and 1 Si", 0.0], ["C to 1 Mo and 2 Si; N to 1 Mo", 0.1], ["C to 1 Mo and 1 Si", 0.26], ["C to 1 Mo and 2 Si; N to 1 Si", 0.3]], "structure_Å": "C1 0.00 0.00 0.63; N2 0.46 -0.12 1.87; H3 1.39 0.24 2.11; H4 -0.05 -0.59 2.61; Mo(s) 0.82 0.76 -1.15; Si(s) -1.69 -0.70 0.09"}, "run_times": ["a search for a fragment's poses with the learned potential PET-MAD (64 atoms): 123 s on 16 vCPUs (AMD EPYC).", "relaxations with a learned potential, and not DFT (64 atoms): 20 s on one shared H100.", "rev-vdW-DF2 relaxation of a slab, 6 runs (60 to 64 atoms): 35 to 153 s each on 16 vCPUs (AMD EPYC, Intel Xeon).", "rev-vdW-DF2 single point on a slab, with a search for lower electronic states, 4 runs (60 to 64 atoms): 17 to 202 s each on 16 vCPUs (AMD EPYC).", "r²SCAN+rVV10 single point on a slab, with a search for lower electronic states, 2 runs (60 to 64 atoms): 61 to 78 s each on 16 vCPUs (AMD EPYC).", "optB88-vdW single point on a slab, with a search for lower electronic states, 2 runs (60 to 64 atoms): 70 to 101 s each on 16 vCPUs (Intel Xeon).", "RPBE single point on a slab, with a search for lower electronic states, 2 runs (60 to 64 atoms): 20 to 34 s each on 16 vCPUs (AMD EPYC, Intel Xeon).", "rev-vdW-DF2 force constants of an adsorbate by finite differences in the DFT code (64 atoms): 425 s on 16 vCPUs (Intel Xeon)."]}